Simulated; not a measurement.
{"formula": "Ca2WMoO6", "space_group": "P2_1/c", "property": "Bader charges", "method": {"name": "r²SCAN+U (U = 3 eV on W and 2.7 eV on Mo), with Bader's analysis of the density", "program": "our DFT code", "known_error": "In our tests on over 100 crystals, our DFT code's and VASP's mean charges of an element differed by 0.01 e in the median, and by about 0.3 e at most, in perchlorates, where our DFT code's match a calculation with all the electrons."}, "notes": ["A Bader charge is not an oxidation state: in a salt it's usually smaller, and in an alloy it also counts how the atoms share the space.", "Our own script averages the atoms' charges, and gives any maximum of the density on a bond between two like atoms of a non-metal or metalloid to those atoms.", "The values leave out spin–orbit coupling.", "The remaining notes are on the crystal's structure and ground state.", "The gap in r²SCAN+U may be too narrow, but a U on Mo or W can also open a gap in a crystal that is really a metal.", "The magnetic orders were compared without spin–orbit coupling, which is strong on W, and can change which is lowest.", "r²SCAN+U can choose the wrong magnetic order, or give one to a crystal that really has none."], "caution": "The crystal's structure or ground state is in some doubt; see the notes after the results.", "structure": {"cell": {"a": 5.447, "b": 5.655, "c": 9.563, "beta": 124.41}, "sites": [["Ca", "4e", 0.2398, 0.0529, 0.7508], ["W", "2a", 0, 0, 0], ["Mo", "2d", 0.5, 0, 0.5], ["O", "4e", 0.1322, 0.2094, 0.44], ["O", "4e", 0.2418, 0.6903, 0.4555], ["O", "4e", 0.3421, 0.041, 0.2425]], "relaxed_in": "r²SCAN+U (U = 3 eV on W and 2.7 eV on Mo)", "starting_structure": "a calculated one from the Alexandria database"}, "values": {"mean_charges_e": {"Ca": 1.6, "W": 2.84, "Mo": 1.98, "O": -1.34}, "mean_basin_volumes_Å3": {"Ca": 11.5, "W": 9.6, "Mo": 12.2, "O": 12.8}}, "ground_state": {"method": "r²SCAN+U", "program": "our DFT code", "energy_above_hull_meV_per_atom": 20, "magnetic_order": "antiferromagnetic"}, "notes_on_the_results": {"notes": ["The remaining notes are on the crystal's structure and ground state.", "The lowest calculated mixture of competing phases rests on the fitted energy of Mo, with which that metal's compounds are usually off by 0.1 eV for each of its atoms, and seldom by over 0.3. Alloys and other metal-rich compounds of Mo are left out in r²SCAN+U, and one of them might lower the mixture.", "In its magnetic order, a distortion shifts atoms by up to 0.03 Å, which is averaged out in the structure that is given."]}, "run_times": {"this_property": ["Our DFT code, r²SCAN+U single point with Bader charges (40 atoms, 90 k-points, spin-polarised): 1.8 min on 16 vCPUs (AMD EPYC)."]}}